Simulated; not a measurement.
{"formula": "PbHfF6", "space_group": "Cmme", "property": "effective masses", "method": {"name": "r²SCAN without spin–orbit coupling or phonons, as the bare bands' conductivity masses, averaged over each edge's carriers at 300 K", "program": "The DFT code and BoltzTraP2 26.3.1", "known_error": "Without spin–orbit coupling, masses in compounds of Tl, Pb, Bi, Po or At can be far off, and in our tests on two lead chalcogenides were about four times the measured ones or more."}, "notes": ["A carrier's mass is the harmonic mean over directions.", "The distance to the next band is the least at one k-point, among the states within 0.1 eV of the edge.", "Spin–orbit coupling on its heavy atoms can change the masses markedly.", "Coordinates of k are in the reciprocal axes of the conventional cell.", "The remaining notes are on the crystal's structure and ground state.", "The gap of a halide in r²SCAN is typically 25 to 35% too narrow, by our tests.", "With spin–orbit coupling a gap in r²SCAN is usually too narrow, so it needn't be nearer the real one than the gap without."], "values": {"electron_mass_mₑ": 1.9, "electron_masses_by_direction_mₑ": {"along a": 0.65, "along c": 18, "along b": 38}, "electron_density_of_states_mass_mₑ": 5.1, "effective_density_of_conduction_states_at_300_K_per_cm3": 2.9e+20, "conduction_bottom_at": "zone-boundary point k = (0, 1, 0)", "distance_to_the_next_conduction_band_eV": 0.49, "hole_mass_mₑ": 1.0, "hole_masses_by_direction_mₑ": {"along b": 0.69, "along c": 0.78, "along a": 7.4}, "hole_density_of_states_mass_mₑ": 1.7, "effective_density_of_valence_states_at_300_K_per_cm3": 5.7e+19, "valence_top_at": "zone-boundary point k = (0, 1, 0)", "distance_to_the_next_valence_band_eV": 0.46}, "structure": {"cell": {"a": 7.497, "b": 11.19, "c": 5.331}, "sites": [["Pb", "4g", 0, 0.25, 0.4684], ["Hf", "4a", 0.25, 0, 0], ["F", "8m", 0, 0.0698, 0.16], ["F", "16o", 0.1874, 0.1276, 0.7448]], "relaxed_in": "r²SCAN", "starting_structure": "a guess, made by putting other elements into another crystal's structure, and relaxing or resizing it with learned potentials"}, "ground_state": {"method": "r²SCAN", "program": "dft", "energy_above_hull_meV_per_atom": 0, "magnetic_order": "none"}, "run_times": {"this_property": ["r²SCAN single point with band energies (16 atoms, 54 k-points, bands at 48 k-points): 15 s on 4 vCPUs (AMD EPYC).", "r²SCAN single point with band energies, 4 runs (16 atoms, 54 k-points): from 11 s to 17 s (both of those: bands at 320 k-points) on 16 vCPUs (AMD EPYC), summing to 54 s.", "BoltzTraP2, band interpolation and Boltzmann transport (16 atoms, 3 bands, 543 irreducible k-points): 5 s on 4 vCPUs (AMD EPYC).", "Together these used 16 vCPU-minutes."]}}